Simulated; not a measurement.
{"formula": "Cr2TiTe6", "space_group": "C2/m", "property": "one free layer's structure and bands, and the energy to peel it off the crystal", "method": {"name": "r²SCAN+rVV10", "program": "dft", "known_error": "Layers with moments or a Hubbard U are all but untested against measurement, and in our tests of r²SCAN+rVV10 on others its exfoliation energies lay within the wide scatter of measurements for three crystals and 35% under the one measurement for a fourth, and of gapless layers only graphene has been compared, whose work function it put 0.3 eV too low."}, "notes": ["Energies are for each Å² that the layer has in the crystal.", "The layer's values leave out spin–orbit coupling.", "The free layer keeps the order of spins that it has within the crystal, and no other was tried.", "r²SCAN can give a metal moments that the real one lacks, so the layer's may be false, and so may the bands that it has with them.", "The shortest contact between the crystal's layers is Te–Te.", "The layer was relaxed with about 14 Å of vacuum between its images, keeping its symmetry, and wasn't tested for distortions or unstable vibrations. Its cell is converged to about 0.3% by its stress, with any steps made between relaxations in fixed cells.", "The space group and the ground state are the bulk crystal's, as are the sizes of the errors in the later notes, though their warnings about the method hold for the layer too.", "The remaining notes are on the crystal's structure and ground state.", "r²SCAN+rVV10 can give a metal moments that are too large, or that the real one lacks, and can choose the wrong order."], "caution": "Some of these results are doubtful; see the notes after them.", "structure": {"free_layer": {"layer_group_in_its_standard_setting": "c2/m11", "cell": {"a": 3.708, "b": 9.751, "gamma": 100.96}, "columns": ["element", "x", "y", "height_Å", "moment_within_its_sphere_μB"], "atoms": [["Cr", 0.6627, 0.3254, -0.021, 2.96], ["Cr", 0.3373, 0.6746, 0.021, 2.96], ["Ti", 0.0, 0.0, 0.0, 0.07], ["Te", 0.4447, 0.8894, -1.748, -0.05], ["Te", 0.112, 0.2241, -1.737, -0.12], ["Te", 0.7771, 0.5543, -1.602, -0.16], ["Te", 0.2229, 0.4457, 1.602, -0.16], ["Te", 0.888, 0.7759, 1.737, -0.12], ["Te", 0.5553, 0.1106, 1.748, -0.05]], "relaxed_in": "r²SCAN+rVV10"}, "bulk_crystal": {"cell": {"a": 13.484, "b": 3.772, "c": 10.883, "beta": 118.06}, "sites": [["Cr", "4i", 0.3402, 0, 0.6754], ["Ti", "2a", 0, 0, 0], ["Te", "4i", -0.0013, 0, 0.253], ["Te", "4i", 0.3242, 0, 0.4187], ["Te", "4i", 0.3319, 0, 0.9191]], "relaxed_in": "r²SCAN+rVV10", "starting_structure": "a calculated one from the Alexandria database"}}, "values": {"exfoliation_energy_meV_per_Å2": 21.1, "exfoliation_energy_meV_per_atom": 86, "exfoliation_energy_from_a_better_stacking_meV_per_Å2": 23.7, "layer_band_gap_eV": 0.0, "layer_states_at_fermi_level_per_eV_per_atom": 0.3, "layer_work_function_eV": 5.42, "layer_magnetic_order": "ferromagnetic", "layer_net_moment_μB_per_formula_unit": 5.41, "layer_thickness_between_outermost_nuclei_Å": 3.5, "layer_strain_when_freed_percent": -1.7, "layer_spacing_in_the_crystal_Å": 6.65, "shortest_contact_between_layers_Å": 3.9}, "ground_state": {"method": "r²SCAN+rVV10", "program": "dft", "energy_above_hull_meV_per_atom": 22, "magnetic_order": "ferromagnetic"}, "notes_on_the_results": {"notes": ["By an estimate from runs of rigid layers, the crystal would gain 2.6 meV/Å² by sliding its layers to another stacking."]}, "run_times": {"this_property": ["r²SCAN+rVV10 single point, 11 runs (9 atoms, spin-polarised): from 21 s (90 k-points, cell with vacuum) to 83 s (900 k-points) on 16 vCPUs (AMD EPYC), summing to 11 min.", "r²SCAN+rVV10 relaxation in a fixed cell, 5 runs (9 atoms, 90 k-points, spin-polarised, cell with vacuum): from 33 s (4 steps) to 42 s (5 steps) on 16 vCPUs (AMD EPYC), summing to 3.1 min.", "r²SCAN+rVV10 single point with band energies (9 atoms, 90 k-points, bands at 123 k-points, spin-polarised, cell with vacuum): 40 s on 16 vCPUs (AMD EPYC).", "Together these used 3.8 vCPU-hours."]}}